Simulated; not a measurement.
{"formula": "InF", "space_group": "P4/nmm", "property": "optical response and colour of a metal", "method": {"name": "r²SCAN+rVV10", "program": "dft", "known_error": "In our tests on 21 metals, its reflectance near 633 nm missed the measured one by 4 percentage points in the median, but by 19 to 28 in copper, TiN and AuAl₂, and in an earlier test by 38 in VN."}, "notes": ["The spectrum is that of independent particles, without local fields or spin–orbit coupling. The free electrons' damping isn't calculated, but taken as 0.1 eV. The transitions between bands are smeared by 0.1 eV, and their lifetimes, which would smooth peaks and dips, are left out.", "A reflectance is a flat surface's at normal incidence, and the colour is that of its mirror reflection in daylight. They and ε are means over polarisations. The film is free-standing and has that mean ε, and the sunlight is AM1.5G. The sphere is far smaller than the wavelength, and a value for a range is a mean over photon energy. The dip is the lowest clear local minimum from 390 to 750 nm, and its place is only rough.", "Local fields would change ε most for light polarised perpendicular to its layers.", "The lowest plasmon is taken as the first energy at which ε₁ rises through zero with an ε₂ under 2, or under 5 if that zero is sharp. The strongest peak of energy loss can lie far higher."], "values": {"unscreened_plasma_energy_of_free_electrons_eV": 2.33, "least_unscreened_plasma_energy_over_polarisations_eV": 1.89, "polarisation_of_plasmon_and_onset": "across c", "lowest_plasmon_eV": 0.73, "interband_onset_eV": 1.57, "width_of_clear_window_above_plasmon_eV": 0.84, "reflectance_percent": {"450 nm": 45, "550 nm": 46, "633 nm": 36, "650 nm": 35}, "permittivity_at_633_nm": {"ε1": 16, "ε2": 5.9}, "dip_in_reflectance": {"wavelength_nm": 410, "reflectance_percent": 42}, "interband_ε2": {"0.5 eV": 0.0, "0.75 eV": 0.0, "1 eV": 0.0, "1.25 eV": 0.0, "1.5 eV": 0.15, "2 eV": 6.3, "3 eV": 10, "5 eV": 5.8}, "colour_CIELAB": {"L*": 72, "a*": -8, "b*": -2, "C*": 8}, "sunlight_absorbed_by_an_opaque_piece_percent": 66, "daylight_through_a_10_nm_film_percent": 25, "width_of_hyperbolic_range_eV": 0.67, "absorption_of_a_small_sphere_in_water_um2_per_um3": {"400 to 700 nm": 9.5, "700 to 1350 nm": 0.53}, "mean_interband_ε2_from_800_to_2500_nm": 0.02}, "structure": {"origin_choice": 2, "cell": {"a": 3.889, "c": 4.873}, "sites": [["In", "2c", 0.25, 0.25, 0.2938], ["F", "2a", 0.75, 0.25, 0]], "relaxed_in": "r²SCAN+rVV10", "starting_structure": "a calculated one from the Alexandria database"}, "ground_state": {"method": "r²SCAN+rVV10", "program": "dft", "energy_above_hull_meV_per_atom": 23, "magnetic_order": "none"}, "notes_on_the_results": {"notes": ["The free electrons' plasma energy is 2.33 eV (2.5 across c and 1.9 along c). The plasmon is given for light polarised across c, where the crystal conducts best. With the transitions between bands, the lowest plasmon lies at 0.73 eV, where that polarisation's ε₁ rises through zero and ε₂, with the free electrons' part, is 1.6. By axis, the lowest plasmons are: 0.73 eV across c and 0.76 eV along c.", "Up to 8 eV, the mean ε₂ of the transitions between bands has local peaks of 22 at 2.4 eV, 6.7 at 5.2 eV and 3.4 at 6.8 eV. For light polarised across c, the ε₂ of the transitions between bands first reaches 1 at 1.57 eV. It stays under 1 from the plasmon up to 1.57 eV, which is a clear window of 0.84 eV.", "At 633 nm, by axis, ε is 21 + 8.8i across c and 7.4 + 0.10i along c. Depending on the polarisation, it reflects 43% across c and 21% along c, a contrast of 22 points.", "Between 0.5 and 5 eV, a small sphere of it in water absorbs with its most prominent peak at 4.99 eV, where its cross-section for each volume is 129 μm² per μm³ and ε is −2.2 + 2.1i for the polarisation that absorbs most. The sphere's plasmon needs ε₁ near −3.5 and a small ε₂.", "From 4.09 eV to 4.76 eV the crystal is hyperbolic: ε₁ is negative for one polarisation and positive for another, and in both larger in size than ε₂. The loss matters least at 4.52 eV, where ε is −3.1 + 2.8i across c and 11 + 4.9i along c. Its lower end is set by the negative ε₁, and just beyond it ε is −4.4 + 4.4i across c. Its upper end is set by the positive ε₁, and just beyond it ε is 10 + 11i along c."]}, "run_times": {"this_property": ["r²SCAN+rVV10 single point with independent-particle optics (4 atoms, 768 k-points, 23 empty bands): 3.8 min on 4 vCPUs (AMD EPYC)."]}}